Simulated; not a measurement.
{"formula": "Si(SO4)2", "space_group": "C2/m", "property": "refractive index and optical absorption", "method": {"name": "r²SCAN+rVV10 by independent particles, moved to HSE06's gap, without excitons, local fields, phonons or spin–orbit coupling", "program": "dft", "known_error": "In our tests on 54 crystals with direct gaps over 1.2 eV, it missed the refractive index measured below the gap by 3% on average, while Abbe numbers were about a quarter too high, and absorption near the edge was often only half the measured."}, "notes": ["Local fields would lower the index and the absorption most for light polarised perpendicular to its chains.", "The onsets share the error of HSE06's gap. In our tests on 19 crystals other than halides to which it gave over 6 eV, HSE06 missed the measured gap, mostly an edge of absorption, by 0.65 eV on average, and was usually too narrow.", "The remaining notes are on the crystal's structure and ground state.", "The gap in r²SCAN+rVV10 is typically 20 to 30% too narrow, by our tests."], "caution": "The crystal's structure or ground state is in some doubt; see the notes after the results.", "values": {"refractive_index_at_long_wavelengths": 1.62, "electronic_permittivity": 2.61, "refractive_index_at_589_nm": 1.63, "refractive_index_at_589_nm_by_polarisation": {"along b": 1.56, "at 18° from c": 1.64, "at 12° from a": 1.68}, "birefringence_at_long_wavelengths": 0.111, "birefringence_at_589_nm": 0.115, "abbe_number": 86, "onset_of_direct_absorption_at_1_per_μm_eV": 8.42, "onset_above_band_gap_eV": 1.03, "onset_of_direct_absorption_at_10_per_μm_eV": 8.87, "direct_absorption_at_589_nm_per_μm": 0, "efficiency_of_an_ideal_solar_cell_0.5_μm_thick_by_direct_absorption_percent": 0.0}, "structure": {"cell": {"a": 8.756, "b": 6.89, "c": 4.324, "beta": 96.12}, "sites": [["Si", "2a", 0, 0, 0], ["S", "4i", 0.1969, 0, 0.65], ["O", "4i", 0.1589, 0, 0.3065], ["O", "4i", 0.357, 0, 0.7303], ["O", "8j", 0.1071, 0.1643, 0.7921]], "relaxed_in": "r²SCAN+rVV10", "starting_structure": "a calculated one from the Alexandria database"}, "ground_state": {"method": "r²SCAN+rVV10", "program": "dft", "energy_above_hull_meV_per_atom": 96, "magnetic_order": "none"}, "notes_on_the_results": {"notes": ["Every transition is moved up by 1.29 eV, which makes the least direct gap 7.56 eV, as in HSE06. The band gap in HSE06 is 7.39 eV, and without phonons nothing is absorbed between the two.", "The transition across r²SCAN+rVV10's least direct gap, at Γ, is forbidden or nearly so: its Kane energy 2|p|²/m is under 0.01 eV. The first transition at that point whose mean Kane energy is 1 eV or more lies 1.06 eV higher.", "Direct absorption that is under 1 per μm, but can still matter in a thick piece, begins at the least direct gap of 7.56 eV.", "Some polarisation reaches 1 per μm at 8.15 eV, and at 8.77 eV all of them do, a spread of 0.62 eV. The first polarisation lies at 17° from c and the last at 37° from a, 64° apart.", "Up to 15 eV, the mean ε₂, smoothed by 0.1 eV, has peaks of 3.6 at 11.7 eV and 3.5 at 12.7 eV.", "The remaining notes are on the crystal's structure and ground state.", "The crystal's relaxation moved far from the starting structure.", "The crystal lies 96 meV per atom above another structure of this formula, one from our own calculations in space group R-3, whose strongest bonds, judged by their lengths, form layers."]}, "run_times": {"this_property": ["HSE06 single point with band energies (11 atoms, 50 k-points, bands at 4 k-points): 11 s on 16 vCPUs (AMD EPYC).", "r²SCAN+rVV10 single point with independent-particle optics, 2 runs (11 atoms, 128 k-points): 15 s (1 k-point for the optics, 22 empty bands) and 3.0 min (33 empty bands, k·p interpolation between the k-points) on 4 vCPUs (AMD EPYC).", "Together these used 16 vCPU-minutes."]}}